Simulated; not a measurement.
{"title": "Ge in place of Si, by its depth in Si(001)-2×1, with its top layer of P", "sort": "surface segregation", "process": "epitaxy on Si from the vapour, or its doping, pretreatment or contamination", "equation": "Ge (deep) + Si (shallow) → Ge (shallow) + Si (deep)", "surface": "Si(001)-2×1, with its top layer of P: rows of dimers, eight to a cell. It is clean.", "series": [{"series": "surface segregation, as the top layers change (dopant: Ge; crystal: Si; face: (001)-2×1; cover: none)", "what_changes": "the top layers", "here": "with its top layer of P, where the dopant replaces only Si, whose outermost layer is the buried second one"}, {"series": "surface segregation, as the dopant changes (crystal: Si; face: (001)-2×1; cover: none; top layers: with its top layer of P; where the dopant replaces only Si, whose outermost layer is the buried second one)", "what_changes": "the dopant", "here": "Ge"}], "method": {"slab": "The slab has 14 atomic layers, and was built at the bulk's r²SCAN+rVV10 lattice constants. Its lowest two layers are held, as is the underside's ending of H. The top's reconstruction and cover were chosen, and weren't tested against others. The dopant was relaxed from the lattice's sites. No other form, such as an interstitial, was searched for. For this record DFT relaxed all but the 64 held atoms of the slab's 256 (GeSi₂₀₇P₁₆H₃₂), in a periodic cell of 15.37 by 15.37 Å at 90° (2.36 nm²) that is 32.5 Å high.", "dft": "Plane-wave PAW DFT in our DFT code, with a cutoff of 510 eV (around which the plane waves fade out), the single k-point (0.25, 0.25), Gaussian smearing of 0.02 eV and a dipole correction. Structures were converged on r²SCAN+rVV10's own forces, to 0.03 eV/Å unless a doubt says otherwise, by our optimiser, in which a learned potential only chooses the next point. Each energy is then a single point with a search for lower electronic states, magnetic ones included. The values in HSE06-D3(BJ), rev-vdW-DF2 and RPBE are such single points on r²SCAN+rVV10's structures, and not those methods' own minima or saddles. RPBE has no dispersion term, so can put a state that dispersion binds, as it does a large adsorbed molecule, far too high.", "search": "Each slab was relaxed by DFT from the built lattice, with no search for rebuilt forms, so a lower form may exist."}, "known_errors": ["This sort of step missed our check against measurements. Against 6 measured segregation enthalpies on Si(001) and Ge(001), r²SCAN+rVV10 was off by 0.29 eV on average (53% of their mean size), and too low in 4. On the same structures the error was 0.30 eV (53%) in HSE06-D3(BJ), 0.26 eV (47%) in rev-vdW-DF2, 0.28 eV (51%) in RPBE. Of 9 differences over 0.3 eV between those cases, r²SCAN+rVV10 had the right sign in 8, and was off by 0.39 eV (72%) on average. The references are all one laboratory's, from growth that may not have reached equilibrium, and no compound was checked.", "On our structures, mostly of non-metals, VASP's single points repeated 133 of r²SCAN+rVV10's barriers to 0.008 eV on average (1% of their mean size), and 159 reaction energies to 0.012 eV (1%). A finer k-mesh moved such values by under 0.01 eV on average (under 1%), and by 0.17 eV at most.", "Segregation energies can depend more on the k-mesh than that average, where the dopant gives a carrier. A dopant can also give its carrier to the surface's own states, and its energy then needn't have levelled off by the deep reference's layer.", "Energies are electronic ones, extrapolated to no smearing, with no zero-point, thermal or entropy terms and no spin–orbit coupling. They hold for this slab and coverage, and the slab's size wasn't varied for this case."], "values": [{"quantity": "segregation energy to the second atomic layer", "definition": "The neutral slab's energy with the Ge atom there, less that with it in the ninth atomic layer, so it's negative where the shallower site is favoured. There is one Ge atom to 236 Å² of the face, so neither state is the dilute bulk's.", "eV": {"r²SCAN+rVV10": 0.03, "HSE06-D3(BJ)": 0.02, "rev-vdW-DF2": -0.02, "RPBE": -0.03}, "agreement": "The slab's 3 methods with dispersion lie on both sides of zero, and span 0.05 eV."}, {"quantity": "segregation energy to the third atomic layer (between the dimer rows)", "definition": "As for the value before, at this site.", "eV": {"r²SCAN+rVV10": -0.07, "HSE06-D3(BJ)": -0.08, "rev-vdW-DF2": -0.09, "RPBE": -0.09}, "agreement": "The slab's 3 methods with dispersion agree on the sign, and span 0.02 eV. RPBE, without dispersion, has the same sign as r²SCAN+rVV10."}, {"quantity": "segregation energy to the third atomic layer (under a dimer row)", "definition": "As for the value before, at this site.", "eV": {"r²SCAN+rVV10": 0.07, "HSE06-D3(BJ)": 0.09, "rev-vdW-DF2": 0.07, "RPBE": 0.08}, "agreement": "The slab's 3 methods with dispersion agree on the sign, and span 0.02 eV. RPBE, without dispersion, has the same sign as r²SCAN+rVV10."}, {"quantity": "segregation energy to the fourth atomic layer (between the dimer rows)", "definition": "As for the value before, at this site.", "eV": {"r²SCAN+rVV10": -0.06, "HSE06-D3(BJ)": -0.06, "rev-vdW-DF2": -0.07, "RPBE": -0.07}, "agreement": "The slab's 3 methods with dispersion agree on the sign, and span 0.01 eV. RPBE, without dispersion, has the same sign as r²SCAN+rVV10."}, {"quantity": "segregation energy to the fourth atomic layer (under a dimer row)", "definition": "As for the value before, at this site.", "eV": {"r²SCAN+rVV10": 0.05, "HSE06-D3(BJ)": 0.06, "rev-vdW-DF2": 0.06, "RPBE": 0.06}, "agreement": "The slab's 3 methods with dispersion agree on the sign, and span 0.01 eV. RPBE, without dispersion, has the same sign as r²SCAN+rVV10."}, {"quantity": "segregation energy to the sixth atomic layer", "definition": "As for the value before, at this site.", "eV": {"r²SCAN+rVV10": 0.0, "HSE06-D3(BJ)": 0.0, "rev-vdW-DF2": 0.0, "RPBE": 0.0}, "agreement": "The slab's 3 methods with dispersion span 0.00 eV."}], "states": {"about": "All of these are r²SCAN+rVV10's, unless a key names another method. An atom's number is its place in the cell, and a bonded neighbour is any atom within about 1.3 times the sum of the covalent radii, which at a saddle can be a mere contact. Bader's charges are left out where their basins were doubtful, and on a slab with covalent bonds between like atoms, where their signs can mislead. Löwdin's are on another scale, and are too positive by the electrons that their orbitals miss, as their mean shows. A slab's gap and edges are those of the whole thin slab at its k-points, surface states and underside included, so they aren't the material's own. Those points omit Γ, so they can overstate even the slab's gap, and serve only to compare states. The dipole is the whole cell's, and is positive where its positive end is on top.", "each": [{"state": "Ge in the second atomic layer", "formula": "GeSi₂₀₇P₁₆H₃₂", "forms_relaxed_by_dft": 4, "bonded_neighbours_Å": {"Ge23": "Si39 2.36, Si38 2.45, P7 2.45, P11 2.45"}, "loewdin_charges_e": {"Ge23": 0.11, "mean of all atoms": 0.04}, "gap_eV": {"r²SCAN+rVV10": 1.19, "HSE06-D3(BJ)": 1.62}, "band_edges_from_the_vacuum_eV": {"r²SCAN+rVV10": {"highest_filled": -5.83, "lowest_empty": -4.65}, "HSE06-D3(BJ)": {"highest_filled": -6.08, "lowest_empty": -4.46}}, "dipole_e_Å": -1.12, "positions_Å": "P7 8.48 3.79 24.57; P11 8.49 7.74 24.57; Ge23 7.88 5.77 23.25; Si38 5.71 5.77 22.11; Si39 9.63 5.77 21.68"}, {"state": "Ge in the third atomic layer (between the dimer rows)", "formula": "GeSi₂₀₇P₁₆H₃₂", "forms_relaxed_by_dft": 2, "bonded_neighbours_Å": {"Ge38": "Si58 2.43, Si54 2.43, Si22 2.45, Si23 2.45"}, "loewdin_charges_e": {"Ge38": -0.06, "mean of all atoms": 0.04}, "gap_eV": {"r²SCAN+rVV10": 1.17, "HSE06-D3(BJ)": 1.61}, "band_edges_from_the_vacuum_eV": {"r²SCAN+rVV10": {"highest_filled": -5.83, "lowest_empty": -4.65}, "HSE06-D3(BJ)": {"highest_filled": -6.08, "lowest_empty": -4.47}}, "dipole_e_Å": -1.11, "positions_Å": "Si22 3.59 5.77 23.27; Si23 7.94 5.77 23.27; Ge38 5.77 5.77 22.15; Si54 5.77 3.82 20.70; Si58 5.77 7.71 20.70"}, {"state": "Ge in the third atomic layer (under a dimer row)", "formula": "GeSi₂₀₇P₁₆H₃₂", "forms_relaxed_by_dft": 2, "bonded_neighbours_Å": {"Ge39": "Si55 2.34, Si59 2.34, Si23 2.35, Si24 2.35"}, "loewdin_charges_e": {"Ge39": -0.1, "mean of all atoms": 0.04}, "gap_eV": {"r²SCAN+rVV10": 1.18, "HSE06-D3(BJ)": 1.62}, "band_edges_from_the_vacuum_eV": {"r²SCAN+rVV10": {"highest_filled": -5.83, "lowest_empty": -4.65}, "HSE06-D3(BJ)": {"highest_filled": -6.08, "lowest_empty": -4.46}}, "dipole_e_Å": -1.12, "positions_Å": "Si23 7.89 5.77 23.27; Si24 11.32 5.77 23.27; Ge39 9.61 5.77 21.67; Si55 9.61 3.81 20.37; Si59 9.61 7.72 20.37"}, {"state": "Ge in the fourth atomic layer (between the dimer rows)", "formula": "GeSi₂₀₇P₁₆H₃₂", "forms_relaxed_by_dft": 2, "bonded_neighbours_Å": {"Ge58": "Si75 2.42, Si74 2.42, Si38 2.43, Si42 2.43"}, "loewdin_charges_e": {"Ge58": -0.07, "mean of all atoms": 0.04}, "gap_eV": {"r²SCAN+rVV10": 1.18, "HSE06-D3(BJ)": 1.62}, "band_edges_from_the_vacuum_eV": {"r²SCAN+rVV10": {"highest_filled": -5.83, "lowest_empty": -4.64}, "HSE06-D3(BJ)": {"highest_filled": -6.08, "lowest_empty": -4.46}}, "dipole_e_Å": -1.11, "positions_Å": "Si38 5.77 5.74 22.16; Si42 5.77 9.64 22.16; Ge58 5.77 7.69 20.72; Si74 3.90 7.69 19.18; Si75 7.63 7.69 19.18"}, {"state": "Ge in the fourth atomic layer (under a dimer row)", "formula": "GeSi₂₀₇P₁₆H₃₂", "forms_relaxed_by_dft": 2, "bonded_neighbours_Å": {"Ge59": "Si43 2.35, Si39 2.35, Si75 2.36, Si76 2.36"}, "loewdin_charges_e": {"Ge59": -0.1, "mean of all atoms": 0.04}, "gap_eV": {"r²SCAN+rVV10": 1.18, "HSE06-D3(BJ)": 1.62}, "band_edges_from_the_vacuum_eV": {"r²SCAN+rVV10": {"highest_filled": -5.83, "lowest_empty": -4.64}, "HSE06-D3(BJ)": {"highest_filled": -6.08, "lowest_empty": -4.46}}, "dipole_e_Å": -1.12, "positions_Å": "Si39 9.61 5.74 21.70; Si43 9.61 9.63 21.70; Ge59 9.61 7.69 20.39; Si75 7.58 7.69 19.18; Si76 11.64 7.69 19.18"}, {"state": "Ge in the sixth atomic layer", "formula": "GeSi₂₀₇P₁₆H₃₂", "forms_relaxed_by_dft": 2, "bonded_neighbours_Å": {"Ge87": "Si102 2.37, Si75 2.39, Si71 2.39, Si103 2.40"}, "loewdin_charges_e": {"Ge87": -0.08, "mean of all atoms": 0.04}, "gap_eV": {"r²SCAN+rVV10": 1.18, "HSE06-D3(BJ)": 1.62}, "band_edges_from_the_vacuum_eV": {"r²SCAN+rVV10": {"highest_filled": -5.83, "lowest_empty": -4.65}, "HSE06-D3(BJ)": {"highest_filled": -6.08, "lowest_empty": -4.46}}, "dipole_e_Å": -1.11, "positions_Å": "Si71 7.61 3.82 19.22; Si75 7.61 7.71 19.22; Ge87 7.63 5.77 17.84; Si102 5.74 5.77 16.41; Si103 9.64 5.77 16.51"}, {"state": "Ge in the ninth atomic layer", "formula": "GeSi₂₀₇P₁₆H₃₂", "forms_relaxed_by_dft": 2, "bonded_neighbours_Å": {"Ge139": "Si122 2.38, Si151 2.39, Si155 2.39, Si123 2.39"}, "loewdin_charges_e": {"Ge139": -0.08, "mean of all atoms": 0.04}, "gap_eV": {"r²SCAN+rVV10": 1.18, "HSE06-D3(BJ)": 1.62}, "band_edges_from_the_vacuum_eV": {"r²SCAN+rVV10": {"highest_filled": -5.83, "lowest_empty": -4.65}, "HSE06-D3(BJ)": {"highest_filled": -6.08, "lowest_empty": -4.46}}, "dipole_e_Å": -1.11, "positions_Å": "Si122 5.74 7.69 15.11; Si123 9.64 7.69 15.18; Ge139 7.71 7.69 13.76; Si151 7.70 5.74 12.38; Si155 7.70 9.64 12.38"}]}, "run_times": ["r²SCAN+rVV10 relaxation in our DFT code, with the learned potential PET-MAD choosing the steps, 16 runs (256 atoms): 215 to 445 s each on 16 vCPUs (AMD EPYC, Intel Xeon).", "r²SCAN+rVV10 single point in our DFT code, with a search for lower electronic states, 16 runs (256 atoms): 261 to 560 s each on 16 vCPUs (AMD EPYC, Intel Xeon).", "rev-vdW-DF2 single point in our DFT code, with a search for lower electronic states, 7 runs (256 atoms): 134 to 349 s each on 16 vCPUs (AMD EPYC, Intel Xeon).", "RPBE single point in our DFT code, with a search for lower electronic states, 7 runs (256 atoms): 168 to 299 s each on 16 vCPUs (AMD EPYC, Intel Xeon).", "HSE06-D3(BJ) single point in our DFT code, with a search for lower electronic states, 7 runs (256 atoms): 31 to 36 s each on one H200."]}